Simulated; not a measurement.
{"formula": "PaPt3", "space_group": "P6_3/mmc", "property": "relaxed structure and formation energy", "method": {"name": "r²SCAN", "program": "dft", "known_error": "On compounds of Pa to Cm in our tests, with or without rVV10, it missed over 50 measured formation enthalpies by 0.07 to 0.08 eV per atom and 147 volumes by 2.2% on average."}, "notes": ["A learned potential took the relaxation's first steps, and DFT finished it. No distortion of lower symmetry was looked for, except any that an order of spins or orbitals brings, so the crystal may be unstable against one.", "The values with spin–orbit coupling rest on a further run, with no atom moved. All the others leave it out. With Pa to Cm we haven't tested the coupling's effect on the formation energy, which can differ much between functionals.", "The hull is built from a list of measured and predicted phases of these elements, in the same method. Most of those were relaxed by a learned potential and then loosely by DFT, which in a few left the potential's cell as it was.", "In our tests the cohesive energies of 22 transition metals missed by 0.4 eV per atom on average, and a compound carries its elements' errors in proportion.", "In our tests the cohesive energies of Th to Cm missed by up to 1 eV per atom.", "The states at the Fermi level are averaged over about 0.1 eV.", "Few compounds of Pa have been made, so a missing competing phase is likelier than usual.", "The relaxed crystal is itself among the listed phases, one from the Materials Project.", "Protactinium has no stable isotope, so this crystal is radioactive.", "DFT can miss strong correlation in the 5f bands of protactinium, so the real states at the Fermi level may be quite different."], "structure": {"cell": {"a": 5.716, "c": 5.084}, "sites": [["Pa", "2c", "1/3", "2/3", 0.25], ["Pt", "6h", 0.8347, 0.6694, 0.25]], "relaxed_in": "r²SCAN", "before_relaxation": {"source": "a calculated one from the Materials Project", "space_group": "P6_3/mmc", "cell": {"a": 5.726, "c": 5.073}, "sites": [["Pa", "2c", "1/3", "2/3", 0.25], ["Pt", "6h", 0.8347, 0.6694, 0.25]]}}, "values": {"formation_energy_eV_per_atom": -1.091, "energy_above_hull_meV_per_atom": 0, "cohesive_energy_eV_per_atom": 6.95, "band_gap_eV": 0.0, "states_at_fermi_level_per_eV_per_atom": 0.43, "unenhanced_sommerfeld_coefficient_mJ_per_K2_per_mol_of_atoms": 1.01, "density_g_per_cm3": 18.84, "volume_Å3_per_atom": 17.98, "magnetic_order": "none", "formation_energy_with_spin_orbit_eV_per_atom": -1.086, "band_gap_with_spin_orbit_eV": 0.0, "states_at_fermi_level_with_spin_orbit_per_eV_per_atom": 0.45, "dimensions_of_bonding": 3, "is_polar": false, "nearest_neighbours_Å": {"Pt–Pt": 2.83, "Pa–Pt": 2.86}, "neighbours": {"Pa": "12 Pt (6 at 2.86 and 6 at 3.04 Å) [anticuboctahedron]", "Pt": "8 Pt (2 at 2.83, 2 at 2.88 and 4 at 3.02 Å) and 4 Pa (2 at 2.86 and 2 at 3.04 Å) [anticuboctahedron]"}, "lowest_mixture_of_other_formulas": [{"formula": "PaPt4", "space_group": "Imma", "share_of_atoms": 0.625, "formation_energy_eV_per_atom": -0.929, "structure_is_from": "Alexandria"}, {"formula": "PaPt2", "space_group": "I4/mmm", "share_of_atoms": 0.375, "formation_energy_eV_per_atom": -1.155, "structure_is_by_analogy": true}], "energy_above_that_mixture_meV_per_atom": -77}, "notes_on_the_results": {"notes": ["The formation energy is relative to tetragonal Pa and fcc Pt.", "Only estimates put some other structures of this formula higher, so one may still be lower. They rest on stored DFT results in the DFT code's r²SCAN. Of those with another symmetry than this one, the nearest is in space group Pmmn, and is estimated to lie about 65 meV per atom higher.", "No lower state came from starting with parallel or opposed spins."]}, "run_times": {"relaxation_and_ground_state": ["r²SCAN single point, 8 runs (8 atoms): from 14 s (252 k-points, light settings) to 55 s (252 k-points, spin-polarised, light settings) on 4 vCPUs (AMD EPYC), summing to 3.8 min.", "r²SCAN single point, 4 runs (16 atoms, spin-polarised, light settings): from 22 s to 38 s (both of those: 144 k-points) on 16 vCPUs (AMD EPYC), summing to 2.1 min.", "r²SCAN relaxation (8 atoms, 392 k-points, 6 steps): 68 s on 4 vCPUs (AMD EPYC).", "r²SCAN single point with band energies (8 atoms, 392 k-points, bands at 147 k-points): 45 s on 4 vCPUs (AMD EPYC).", "r²SCAN single point with density of states (8 atoms, 150 k-points, 1,200-point k-mesh for the density of states): 20 s on 4 vCPUs (AMD EPYC).", "r²SCAN+SOC single point with density of states (8 atoms, 150 k-points, 1,200-point k-mesh for the density of states): 66 s on 16 vCPUs (AMD EPYC).", "Together these used 75 vCPU-minutes."]}}